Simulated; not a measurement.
{"film": "amorphous In–W oxide (In:W = 14:1)", "defect": "an oxygen vacancy", "series": "Oxygen vacancies in amorphous In–W oxide (In:W = 14:1), from site to site", "method": "Plane-wave PAW DFT in our DFT code, at the one k-point (¼, ¼, ¼) and at the film's own fixed lattice. r²SCAN found the structures, with the middle of a smooth cutoff at 330 eV in the searches and then at 540 eV. HSE06, DD-PBE0 and HISS are single points at those structures, at 510 eV. DD-PBE0 has 1/ε∞ = 0.24 of exact exchange, by the film's calculated ε∞, and HISS is a double range-separated hybrid. An even number of electrons was relaxed without spin, and then tested for a lower magnetic state in r²SCAN, but in the hybrids' single points only at saddles with a narrow gap, and where W has about a fifth or more of r²SCAN's highest filled level. \"HSE06, relaxed\" is no single point, but has each structure converged again in HSE06. At each charge DFT relaxed starting structures about the site, and for a full shell that stayed there a learned potential proposed more. The lowest form at the site was taken, which needn't be the lowest in the cell. Where hops were searched, it then settled, step by step, into any lower minimum that it reaches with its electrons kept, either over less than 0.2 eV or, if that minimum is no hop away, by a way no higher than its lowest hop. Values are for the settled form unless they say otherwise. No search was made for single electrons on one or two W ions, which r²SCAN may not hold. A vacancy lies at that O site of the perfect film which is left over when all O are matched to those by the least movement, so it can move while trapped electrons stay on some of the same metals. An ionised one often settles at another site, and its main level then includes that move. Annealing, which wasn't done, would let an ionised one find lower sites and the glass close up further about it, and so raise its levels. Where no other start held two electrons, some moved metals or an O by 1 to 3 Å to make room for them, and how fast such a form arises is unknown. A formation energy has the Fermi level at the conduction edge, counts O from ½O₂ and H from ½H₂ at rest, and has Kumagai and Oba's correction for a charge's images. A level (q/q′) is the Fermi level at which those charges tie. Levels are counted from the same method's conduction edge in the perfect cell, with its atoms at rest, so a negative one is in the gap and a positive one in the band. That edge is at Γ, from a 2×2×2 mesh. Electrons that spread over more than a quarter of the atoms are the band's, and give no value. Atoms' shares and charges, lengths and harmonic wavenumbers are r²SCAN's. A free energy adds the ideal gas and three modes for each atom that comes or goes, and no other change in the film's vibrations or edges. To see whether the glass itself had relaxed, each full shell's form was undone, with any missing O put back in the best of up to 25 holes. A form one hop away wasn't, and may include such a gain. It's the end of one of the lowest few hops, and others may end lower. A metal counts as bonded to O and to H within 2.65 and 2.45 Å for In and 2.55 and 2.25 Å for W. A bond to O is broken or made if it passes that by 0.15 Å on both sides. Coordinates are in Å from the O, the vacant site, the H or the middle of two H.", "film's_making": "The film is modelled by 6 cubic and periodic cells of 156 atoms, with no surface and no hydrogen of their own. They're fully oxidised (In at +3, W at +6), so no cation dopes them, and they have no carriers. A learned potential cooled each from a melt, at 30 K/ps from 1,900 to 700 K, at no pressure. Its cations began mixed at random, and cells so small can't show whether they would separate. 1 more of this film's cells was dropped for beginning to crystallise. r²SCAN relaxed the cells to zero pressure, though a cube keeps a shear stress, mostly of 1 to 2 GPa, and aged them: it put a vacancy (neutral, and +2) or a proton at each O, or a hydride beside each metal atom, relaxed, undid that and relaxed again, and kept forms that were over 0.04 eV lower with no O–O or metal–metal bond. A wider search can still find lower ones. A sputtered or ALD film isn't made so, and its structure may differ.", "known_errors": "A random sample of defects was repeated, across some tens of amorphous oxides of In or Sn with various other cations. At the same structures, 34 r²SCAN levels differed in VASP by 0.03 eV, and 70 formation energies by 0.05 (root mean squares; 2 and 4% of the gap). From each method's conduction edge, 136 levels lay on average 0.53 eV higher in r²SCAN than in the RPA with G₀W₀'s edge, and 0.38 higher in HSE06 (20 and 14% of G₀W₀'s gap). DD-PBE0's and HISS's differed from the RPA's by 2 and 4% of it (root mean squares), though their gaps are 19 and 23% wider. None of those was a one-electron level, or that of a hydroxyl's own search. The following tests are of the same methods in amorphous In–Ga–Zn oxides, and not in this film. At 34 sites r²SCAN's search was repeated with twice the effort and another seed. Of their 60 forms, 49 kept their energy within 0.05 eV. Seven came out lower, by up to 0.4 eV (about 30% of r²SCAN's gap), and four higher, by up to 0.75. Forms in five compositions were relaxed again in cells eight times as large, in r²SCAN at the lower cutoff and with no new search. Some bare vacancies then gave their electrons to the band, and fell by 0.4 to 1.5 eV (30% of r²SCAN's gap or more), so the small cell can hold forms that a film wouldn't. They were all three neutral ones whose filled level lay within 0.3 eV of the conduction edge, three of 13 from there to 0.7, and seven of nine at +1 within 0.6, but none of 13 deeper forms. With electrons kept at the defect, 39 levels moved by 0.05 eV (root mean square; 4% of that gap), and 81 formation energies by 0.06, but 20 others, in which more than five atoms move over 0.5 Å, by 0.18 (15%). Where the ionised vacancy barely stays at its site, how far it settles depends on the search. ", "lab_check": "Nothing that this method gives for defects in this film has been checked against measurements. Against six measured amorphous oxides with Sn or Mg, HSE06's gaps were on average 31% too narrow, and HISS's and DD-PBE0's 12 and 15% off (root mean squares). What follows is of the same method in oxides of In, Ga and Zn alone. We found no measured thermodynamic level or formation energy of this defect in an amorphous film, so those and their trends with composition are unchecked. In crystalline ZnO, each method makes the vacancy deep, with no stable +1 charge, as is observed. Its filled level's depth there was 32% (1.0 eV) less than its absorption peak's energy in HSE06, which misses our bar of 0.8 eV, and 9 to 11% less in DD-PBE0 and HISS. With no bar set, 53 neutral vacancies' filled levels in amorphous InGaZnO₄ were compared with the mean optical depths of states in two sorts of transistor, which were put down to vacancies only by comparison with DFT. On average HSE06's were 17 and 31% too shallow, DD-PBE0's 36 and 13% too deep, and HISS's within 15%. HSE06's gap of amorphous InGaZnO₄ is 21% under measured ones, and DD-PBE0's and HISS's are 8 to 9% over.", "cell": {"atoms": "In56 W4 O96", "side_Å": 12.61, "film's_density_g/cm³": 7.04}, "site": "cell 5, site 91 (In4), an O that was chosen at random, apart from its cell's others", "that_O_in_the_perfect_film": {"its_metals_(and_how_many_O_each_has)": "In at 2.10 Å (5 O), In at 2.16 Å (6 O), In at 2.20 Å (6 O), In at 2.63 Å (6 O)", "Bader_charge_e": -1.28, "electron's_potential_energy_over_the_mean_at_O_eV": 0.12, "atoms_within_3.5_Å_xyz": "O 0.00 0.00 0.00; In 0.65 0.12 -1.99; In -1.60 -1.34 0.57; In 1.50 -1.08 1.19; In -0.88 2.47 -0.08; O 0.89 2.12 -1.29; O -0.66 -1.22 2.48; O 0.02 -2.77 0.67; O 1.59 0.72 2.31; O -1.78 1.35 -1.96; O -1.88 -1.83 -1.55; In -0.39 0.78 3.06; O 2.90 -1.37 -0.39; O 0.84 -2.11 -2.37; O -3.28 -0.10 0.29; O -1.73 2.10 1.89"}, "cell's_gap_eV": {"r²SCAN": 1.16, "HSE06": 2.1, "DD-PBE0": 2.7, "HISS": 3.05, "HSE06, relaxed": 2.18}, "calculated_static_permittivity_in_the_correction": 18.3, "charges": [{"charge": "+2", "starting_structures": "22, of which 22 went to another place or bonding", "has_settled_at_another_O_site": {"its_metals_(and_how_many_O_each_has)": "In at 2.01 Å (6 O), In at 2.13 Å (6 O), In at 2.18 Å (6 O)", "Bader_charge_e": -1.24, "electron's_potential_energy_over_the_mean_at_O_eV": 0.5}, "from_the_chosen_site_Å": 5.56, "film's_change": {"furthest_move": "O by 2.93 Å", "move_over_0.5_Å": "6 O and 2 In", "bonds_broken": "10 In–O", "bonds_made": "7 In–O"}, "atoms_within_3.5_Å_xyz": "O 1.02 -0.39 -1.51; In -1.15 0.78 1.41; O -0.86 1.98 -0.21; In 0.78 1.68 -1.43; In 0.93 -1.62 1.59; O 0.83 0.44 2.31; O -1.19 -1.36 1.80; O -1.29 -2.38 -1.13; O 2.61 1.56 -0.09; In 3.01 -0.41 -0.98; In -2.76 -1.73 0.29; O 2.81 -1.49 0.79; In 0.26 -2.04 -2.64; O -2.59 0.92 -2.15", "formation_energy_eV": {"r²SCAN": 1.29, "HSE06": 1.2, "DD-PBE0": 1.76, "HISS": 2.12, "HSE06, relaxed": 1.15}, "of_which_the_images'_correction_in_r²SCAN_eV": 0.19}, {"charge": "+1", "starting_structures": "4, of which 4 gave electrons to the conduction band", "no_form": "r²SCAN found none here, and the hybrids weren't tried."}, {"charge": "0", "starting_structures": "39, of which 31 gave electrons to the conduction band", "no_form": "Its form gave its electrons to the conduction band at the full cutoff."}], "level_(+2/0)_from_the_conduction_edge_eV": "None is given: in r²SCAN the lowest form that held further electrons lost them when relaxed further, so there it's probably a shallow donor.", "note_on_the_runs": "A run of rough relaxations has up to four, with the time of all and the steps of the longest.", "run_times": ["rough r²SCAN relaxations of a search, in our DFT code, 43 runs (155 to 156 atoms): 61 to 2,080 s each on 4 vCPUs (AMD EPYC, Intel Xeon).", "relaxations with a learned potential, and not DFT (155 atoms): 9 s on one shared H100.", "r²SCAN relaxation and single point, in our DFT code, 3 runs (155 to 156 atoms): 213 to 690 s each on 8 vCPUs (AMD EPYC, Intel Xeon).", "single points in HSE06, DD-PBE0, HISS, with the search for lower states, in our DFT code, 3 runs (155 to 156 atoms): 45 to 78 s each on one H100.", "HSE06 relaxation and single point, in our DFT code, 3 runs (155 to 156 atoms): 23 to 27 s each on one H100.", "the molecule O₂ in each method, in our DFT code (2 atoms): 331 s on 8 vCPUs (AMD EPYC 9755).", "r²SCAN force constants by finite differences, in our DFT code (156 atoms): 380 s on 8 vCPUs (Intel Xeon).", "single points in r²SCAN, HSE06, DD-PBE0, HISS, with the search for lower states, in our DFT code (156 atoms): 158 s on one H100.", "single points in HSE06, with the search for lower states, in our DFT code (156 atoms): 36 s on one H100."]}